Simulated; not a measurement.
{"formula": "Rh2ZnSn4", "space_group": "R-3m", "property": "orbital make-up of the electronic states", "method": {"name": "r²SCAN, with Löwdin's projections of the states", "program": "our DFT code", "known_error": "In our tests on 61 crystals, our DFT code and VASP agreed within 0.05 eV on a centre and 1 point on a share nine times in ten, but another choice of orbitals often changes a share by 10 to 60% of itself, and typically moves a centre by 0.1 eV, or by 0.3 for an early metal's d and 0.7 for a metal's p."}, "notes": ["Our DFT code projects the states on free atoms' orbitals, made orthogonal by Löwdin's method, and our own script averages over energy, so counts and shares are approximate.", "A shell's centre is the mean energy of the middle 80% of its filled states, over all its element's atoms, and its marks are the means around their 10% and 90% points. Its count includes its share of the bonds, so a formally empty shell has one too.", "In our tests against measurement (in arXiv:1505.05245 and arXiv:2007.11150), r²SCAN put the d states of Zn and Cd 1.6 to 3.2 eV too high.", "Energies are from the Fermi level, and states are counted down to −12 eV, or −17 for Zn 3d, Sn 5s and Sn 5p. A shell may have gaps between its marks, so its centre is a mean and needn't be a level. Weight in a distant band can pull a mark far out, and the centre too.", "Densities of states are of both spins, and are converged to about 5%, except beside narrow peaks and in dips. Those at the Fermi level are averaged over about 0.1 eV, so beside a steep edge they take in its tail.", "The rest of the states lies in shells that aren't named, such as most elements' outer s, or in no orbital, as between the atoms. Most metals' empty p shells aren't projected on, so their neighbours' counts and shares take in part of that weight.", "These states are calculated without spin–orbit coupling, which would split Sn 5p.", "The remaining notes are on the crystal's structure and ground state.", "r²SCAN puts grey tin, the reference for Sn, about 0.1 eV per atom too far below white tin, the metal (against the real difference in Mehl et al., arXiv:2010.07168). So a metal's formation energy can be about 0.1 eV too high for each Sn atom, as our fit to measured intermetallics also finds, with a wide scatter. That changes its energy above the hull only where elemental Sn is a competing phase."], "structure": {"cell": {"a": 4.337, "c": 26.846}, "sites": [["Rh", "6c", 0, 0, 0.0955], ["Zn", "3a", 0, 0, 0], ["Sn", "6c", 0, 0, 0.2], ["Sn", "6c", 0, 0, 0.3895]], "relaxed_in": "r²SCAN", "starting_structure": "a calculated one from the Alexandria database"}, "values": {"filled_shells": {"Rh 4d": {"electrons_per_atom": 8.5, "centre_eV": -2.65, "lower_mark_eV": -4.7, "upper_mark_eV": -1.1}, "Zn 3d": {"electrons_per_atom": 10.0, "centre_eV": -7.45, "lower_mark_eV": -7.8, "upper_mark_eV": -7.1}, "Sn 5s": {"electrons_per_atom": 1.5, "centre_eV": -7.53, "lower_mark_eV": -9.9, "upper_mark_eV": -2.7}, "Sn 5p": {"electrons_per_atom": 2.6, "centre_eV": -3.34, "lower_mark_eV": -7.5, "upper_mark_eV": -0.6}}, "states_at_the_fermi_level_per_eV_per_atom": 0.37, "mean_states_per_eV_per_atom_in_ranges_from_the_fermi_level": {"−1.5 to 0 eV": 0.56, "−0.3 to 0 eV": 0.41, "0 to 0.3 eV": 0.36, "0 to 1.5 eV": 0.34}, "shares_at_the_fermi_level_percent": {"Sn 5p": 53, "Rh 4d": 29, "Sn 5s": 9, "the rest": 8}, "states_at_the_fermi_level_per_eV_per_atom_of_its_element": {"Rh 4d": 0.37, "Zn 3d": 0.011, "Sn 5s": 0.062, "Sn 5p": 0.35}}, "ground_state": {"method": "r²SCAN", "program": "our DFT code", "energy_above_hull_meV_per_atom": 41, "magnetic_order": "none"}, "notes_on_the_results": {"notes": ["Within 1.5 eV of the Fermi level the density of states, per eV and atom and averaged over about 0.1 eV, is highest (0.67) at −1.30 eV. Within 1.5 eV of the Fermi level it is lowest (0.24) at +1.10 eV."]}, "run_times": {"this_property": ["Our DFT code, r²SCAN single point with density of states (7 atoms, 10×10×10 k-mesh, 18×18×18 k-mesh for the density of states): 32 s on 16 vCPUs (AMD EPYC)."]}}